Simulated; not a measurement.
{"formula": "Cs4Ca3InCl12", "space_group": "Im-3m", "property": "electric field gradients and quadrupole couplings", "method": {"name": "r²SCAN+rVV10", "program": "dft", "known_error": "In our tests on 74 crystals, none a known magnet or with a U, 83 quadrupole couplings lay typically 10% from the measured ones, but small ones can be far off, and in four salts with nearly degenerate d orbitals Fe's Mössbauer splittings were mostly 1.6 to 3 times too large."}, "notes": ["The gradients are for atoms at rest. Vzz is the tensor's principal value of largest size. A coupling is the size of eQVzz/h, for the isotope's tabulated quadrupole moment Q (Stone, IAEA, INDC(NDS)-0833, 2021). A site's number counts its element's sites in the structure's order.", "Spin–orbit coupling is left out, which can move the gradients at and beside In. In our tests it moved some heavy elements' by next to nothing, and Bi's in Bi₂Se₃ by over half.", "The remaining notes are on the crystal's structure and ground state.", "r²SCAN+rVV10 can choose the wrong magnetic order, or give one to a crystal that really has none."], "caution": "The crystal's structure or ground state is in some doubt; see the notes after the results.", "values": {"sites": {"Cs": {"Vzz_1e21_V_per_m2": 0.076, "asymmetry": 0.02, "isotope": "133Cs", "quadrupole_coupling_size_MHz": 0.0063, "highest_NQR_line_MHz": 0.0014}, "Ca": {"Vzz_1e21_V_per_m2": 0.081, "asymmetry": 0.01, "isotope": "43Ca", "quadrupole_coupling_size_MHz": 0.08, "highest_NQR_line_MHz": 0.017}, "In": {"Vzz_1e21_V_per_m2": -0.007, "asymmetry": 0.01, "isotope": "115In", "quadrupole_coupling_size_MHz": 0.127, "highest_NQR_line_MHz": 0.021}, "Cl1": {"Vzz_1e21_V_per_m2": 3.17, "asymmetry": 0.0, "Vzz_axis": "along ⟨100⟩ (towards a neighbouring Ca)", "isotope": "35Cl", "quadrupole_coupling_size_MHz": 6.26, "highest_NQR_line_MHz": 3.13}, "Cl2": {"Vzz_1e21_V_per_m2": 7.42, "asymmetry": 0.0, "Vzz_axis": "along ⟨100⟩ (along its bonds to Ca and In)", "isotope": "35Cl", "quadrupole_coupling_size_MHz": 14.7, "highest_NQR_line_MHz": 7.33}}}, "structure": {"cell": {"a": 10.762}, "sites": [["Cs", "8c", 0.25, 0.25, 0.25], ["Ca", "6b", 0, 0.5, 0.5], ["In", "2a", 0, 0, 0], ["Cl", "12d", 0.25, 0, 0.5], ["Cl", "12e", 0.2512, 0, 0]], "relaxed_in": "r²SCAN+rVV10", "starting_structure": "a calculated one from the Alexandria database"}, "ground_state": {"method": "r²SCAN+rVV10", "program": "dft", "energy_above_hull_meV_per_atom": 47, "magnetic_order": "antiferromagnetic"}, "notes_on_the_results": {"notes": ["By Löwdin's projections, Cl1's p orbital along the axis of Vzz holds 1.81 electrons, and the two across it 1.86 each on average; Cl2's p orbital along the axis of Vzz holds 1.73 electrons, and the two across it 1.87 each on average. These counts move charge from anions to cations, so they compare only between sites with like neighbours, and to about 0.03 electron. In our tests an imbalance of under 0.2 electron followed the gradient poorly.", "The gradients are those of the magnetic state, whose order, uneven filling of the orbitals or slight distortion can give a site a gradient or an asymmetry that the structure's symmetry forbids. Where it makes a site's atoms differ, the largest is given. Vzz runs from +0.02 to +0.08 at Ca. An NQR line leaves out the hyperfine field of that order, which would split it.", "The remaining notes are on the crystal's structure and ground state.", "In r²SCAN+rVV10, a gap as narrow as this crystal's is often half the real one, or less."]}, "run_times": {"this_property": ["r²SCAN+rVV10 single point with electric field gradients (40 atoms, 32 k-points, spin-polarised): 2.4 min on 16 vCPUs (Intel Xeon).", "r²SCAN+rVV10 single point (40 atoms, 32 k-points, spin-polarised): 3.3 min on 16 vCPUs (Intel Xeon).", "Together these used 91 vCPU-minutes."]}}